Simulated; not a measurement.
{"formula": "LiGaPo2", "space_group": "I-42d", "property": "refractive index and optical absorption", "method": {"name": "r²SCAN+rVV10 by independent particles, moved to HSE06's gap, without excitons, local fields, phonons or spin–orbit coupling", "program": "dft", "known_error": "In our test on PbTe, whose gap spin–orbit coupling nearly closes, this method falsely made it a solar cell of 28% efficiency."}, "notes": ["If p, d or f levels of Po form a band edge, spin–orbit coupling mixes them, which can shrink the spread between polarisations.", "The onsets share the error of HSE06's gap. We have no test against measurement on compounds of Po or At, and in our tests on 56 of Tl, Pb or Bi, HSE06 without spin–orbit coupling missed the measured gap by 0.5 eV on average, and was usually too wide.", "The remaining notes are on the crystal's structure and ground state.", "Nearly all the compounds of Po from which the hull is built are copies of like elements' compounds, so a missing competing phase is likelier than usual.", "The ground state's two gaps alone don't show whether spin–orbit coupling has inverted the bands.", "Without spin–orbit coupling, the gap in r²SCAN+rVV10 of a compound of Pb, Bi or Po can be far wider than the real one, as it is in PbTe and Bi₂Te₃.", "With spin–orbit coupling a gap in r²SCAN+rVV10 is usually too narrow, unless the bands are inverted, so it needn't be nearer the real one than the gap without."], "caution": "Some of these results are doubtful; see the notes after them.", "values": {"refractive_index_at_long_wavelengths": 2.93, "electronic_permittivity": 8.61, "refractive_index_at_589_nm": 3.75, "refractive_index_at_589_nm_by_polarisation": {"across c": 3.68, "along c": 3.88}, "birefringence_at_long_wavelengths": 0.055, "birefringence_at_589_nm": 0.195, "abbe_number": null, "onset_of_direct_absorption_at_1_per_μm_eV": 1.58, "onset_above_band_gap_eV": 0.18, "onset_of_direct_absorption_at_10_per_μm_eV": 2.19, "direct_absorption_at_589_nm_per_μm": 7.0, "efficiency_of_an_ideal_solar_cell_0.5_μm_thick_by_direct_absorption_percent": 28.5}, "structure": {"cell": {"a": 6.534, "c": 12.141}, "sites": [["Li", "4a", 0, 0, 0], ["Ga", "4b", 0, 0, 0.5], ["Po", "8d", 0.2619, 0.25, 0.125]], "relaxed_in": "r²SCAN+rVV10", "starting_structure": "a calculated one, made by putting other elements into a structure from the Materials Project or the Crystallography Open Database, with its cell estimated from like compounds, by learned potentials and a fit to DFT's volumes"}, "ground_state": {"method": "r²SCAN+rVV10", "program": "dft", "energy_above_hull_meV_per_atom": 18, "magnetic_order": "none"}, "notes_on_the_results": {"notes": ["Spin–orbit coupling takes much of HSE06's gap, so this spectrum, which lacks it, may be far from the real one.", "Every transition is moved up by 0.28 eV, which makes the least direct gap 1.39 eV, as in HSE06. That is also its band gap.", "The transition across r²SCAN+rVV10's least direct gap, at Γ, is allowed: its Kane energy 2|p|²/m is 3.47 eV, as a mean over polarisations (0.00 across c and 10 along c).", "Some polarisation reaches 1 per μm at 1.43 eV, and at 1.63 eV all of them do, a spread of 0.20 eV. By axis, it is first reached at 1.63 eV across c and 1.43 eV along c.", "Up to 8 eV, the mean ε₂, smoothed by 0.1 eV, has peaks of 10 at 2.5 eV, 11 at 4.8 eV and 9.8 at 5.6 eV.", "Light of 589 nm lies above the direct gap, so the index there is the real part of a complex one, which we haven't tested and which can change fast with the wavelength. The mean index rises by 0.0214 from 656 to 486 nm, for an Abbe number of 128.7, which doesn't count, since the crystal absorbs at or near those wavelengths.", "Sunlight (AM1.5G) offers 33.1 mA/cm² above the band gap of 1.39 eV, of which a film 500 nm thick on a mirror, with no reflection at its front, absorbs 28.3. With only the radiative loss of a perfect absorber with that gap, a film's efficiency would be 28.5%.", "Spin–orbit coupling, which is left out, narrows the least direct gap by 0.88 eV, and may move the onsets by as much. The absorption at 589 nm could then be much stronger. A solar cell's efficiency could be far from this one.", "Spin–orbit coupling may invert these bands, which would make this spectrum's edge false."]}, "run_times": {"this_property": ["HSE06 single point with band energies (8 atoms, 75 k-points, bands at 3 k-points): 47 s on 16 vCPUs (AMD EPYC).", "r²SCAN+rVV10 single point with independent-particle optics, 2 runs (8 atoms, 75 k-points): 41 s (1 k-point for the optics, 14 empty bands) and 3.2 min (46 empty bands, k·p interpolation between the k-points) on 4 vCPUs (Intel Xeon).", "Together these used 28 vCPU-minutes."]}}